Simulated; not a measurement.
{"formula": "CsRbSnCl4", "space_group": "I4mm", "property": "spin–orbit splittings at the band edges", "method": {"name": "r²SCAN with spin–orbit coupling", "program": "dft", "known_error": "In our tests on 11 semiconductors with no atom heavier than tellurium, r²SCAN's split-off energies were typically 5% under the measured ones (in Carrier and Wei, arXiv:cond-mat/0403409), while its gaps are usually too narrow, and its spin splittings have had only one test against measurement (Sakano et al., arXiv:1205.3005)."}, "notes": ["The bands, and so the gap, were made self-consistent with spin–orbit coupling, with no atom moved.", "Coordinates of k are in the reciprocal axes of the conventional cell.", "The remaining notes are on the crystal's structure and ground state.", "The gap of a halide in r²SCAN+rVV10 is typically 25 to 35% too narrow, by our tests.", "With spin–orbit coupling a gap in r²SCAN+rVV10 is usually too narrow, so it needn't be nearer the real one than the gap without."], "values": {"r²SCAN_gap_without_the_coupling_eV": 1.7, "r²SCAN_gap_with_the_coupling_eV": 1.52, "valence_top_at": "zone-boundary point k = (0.5, 0.5, 0)", "conduction_bottom_at": "near k = (0.49, 0.49, 0)", "valence_spin_splitting_meV": 0, "valence_spin_splitting_coefficient_α_eV_Å": 0.22, "conduction_spin_splitting_meV": 18, "conduction_spin_splitting_coefficient_α_eV_Å": 0.55}, "structure": {"cell": {"a": 5.468, "c": 16.849}, "sites": [["Cs", "2a", 0, 0, 0], ["Rb", "2a", 0, 0, 0.2783], ["Sn", "2a", 0, 0, 0.641], ["Cl", "2a", 0, 0, 0.4679], ["Cl", "2a", 0, 0, 0.8014], ["Cl", "4b", 0, 0.5, 0.1481]], "relaxed_in": "r²SCAN+rVV10", "starting_structure": "a calculated one from the Alexandria database"}, "ground_state": {"method": "r²SCAN+rVV10", "program": "dft", "energy_above_hull_meV_per_atom": 55, "magnetic_order": "none"}, "notes_on_the_results": {"notes": ["Without the coupling, neither edge is a threefold level that lies clear of the other bands, so no split-off energy is given.", "Spins at the valence edge: the band's two branches lie within 1 meV of each other. Near the zone-boundary point k = (0.5, 0.5, 0) they part by 2αk, with a linear coefficient α of 0.22 eV Å across [0 0 1] and next to nothing along it. The spins circle round the point at right angles to k, in Rashba's pattern. Their component along any one axis makes up at most 52% of their squared length, with each direction of k weighted by its splitting squared. Rashba's pattern makes up 100% of the spins' squared length, with the same weights.", "Spins at the conduction edge: the band's two branches lie 18 meV apart. The edge lies 0.017 Å⁻¹ from the zone-boundary point k = (0.5, 0.5, 0), where time reversal makes them meet, and 2.5 meV lower than the band there. Near that point they part by 2αk, with a linear coefficient α of 0.55 eV Å along [1 1 0], 0.44 along [1 −1 0], and next to nothing at right angles to both. The spins turn the opposite way to k as k goes round the point, in Dresselhaus's pattern. Their component along any one axis makes up at most 69% of their squared length, with each direction of k weighted by its splitting squared. The points that are equivalent to it, or nearly, have other axes, and over them all the share is 50%. Rashba's pattern makes up 4% of the spins' squared length, with the same weights."]}, "run_times": {"this_property": ["r²SCAN single point, 2 runs (7 atoms): 8 s (36 k-points) and 13 s (147 k-points) on 4 vCPUs (Intel Xeon).", "r²SCAN single point with band energies, 2 runs (7 atoms, 36 k-points): 17 s (bands at 16 k-points) and 20 s (bands at 51 k-points) on 4 vCPUs (Intel Xeon).", "r²SCAN+SOC single point with band energies (7 atoms, 36 k-points, with a search for the band edges over many further k-points): 21 s on 16 vCPUs (Intel Xeon).", "Together these used 9.5 vCPU-minutes."]}}